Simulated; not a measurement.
{"formula": "CuAl5", "space_group": "P4/mmm", "property": "orbital make-up of the electronic states", "method": {"name": "r²SCAN, with Löwdin's projections of the states", "program": "our DFT code", "known_error": "In our tests on 61 crystals, our DFT code and VASP agreed within 0.05 eV on a centre and 1 point on a share nine times in ten, but another choice of orbitals often changes a share by 10 to 60% of itself, and typically moves a centre by 0.1 eV, or by 0.3 for an early metal's d and 0.7 for a metal's p."}, "notes": ["Our DFT code projects the states on free atoms' orbitals, made orthogonal by Löwdin's method, and our own script averages over energy, so counts and shares are approximate.", "A shell's centre is the mean energy of the middle 80% of its filled states, over all its element's atoms, and its marks are the means around their 10% and 90% points. Its count includes its share of the bonds, so a formally empty shell has one too.", "Energies are from the Fermi level, and states are counted down to −12 eV, or −17 for Al 3p. A shell may have gaps between its marks, so its centre is a mean and needn't be a level. Weight in a distant band can pull a mark far out, and the centre too.", "Densities of states are of both spins, and are converged to about 5%, except beside narrow peaks and in dips. Those at the Fermi level are averaged over about 0.1 eV, so beside a steep edge they take in its tail.", "The rest of the states lies in shells that aren't named, such as most elements' outer s, or in no orbital, as between the atoms. Most metals' empty p shells aren't projected on, so their neighbours' counts and shares take in part of that weight."], "values": {"filled_shells": {"Cu 3d": {"electrons_per_atom": 9.7, "centre_eV": -4.16, "lower_mark_eV": -5.3, "upper_mark_eV": -3.1}, "Al 3p": {"electrons_per_atom": 2.2, "centre_eV": -4.53, "lower_mark_eV": -9.0, "upper_mark_eV": -0.9}}, "states_at_the_fermi_level_per_eV_per_atom": 0.35, "mean_states_per_eV_per_atom_in_ranges_from_the_fermi_level": {"−1.5 to 0 eV": 0.33, "−0.3 to 0 eV": 0.35, "0 to 0.3 eV": 0.37, "0 to 1.5 eV": 0.35}, "shares_at_the_fermi_level_percent": {"Al 3p": 58, "Cu 3d": 4, "the rest": 38}, "states_at_the_fermi_level_per_eV_per_atom_of_its_element": {"Cu 3d": 0.091, "Al 3p": 0.25}}, "structure": {"cell": {"a": 2.811, "c": 11.418}, "sites": [["Cu", "1a", 0, 0, 0], ["Al", "1d", 0.5, 0.5, 0.5], ["Al", "2g", 0, 0, 0.3246], ["Al", "2h", 0.5, 0.5, 0.1456]], "relaxed_in": "r²SCAN", "starting_structure": "a calculated one from the Alexandria database"}, "ground_state": {"method": "r²SCAN", "program": "our DFT code", "energy_above_hull_meV_per_atom": 50, "magnetic_order": "none"}, "notes_on_the_results": {"notes": ["Within 1.5 eV of the Fermi level the density of states, per eV and atom and averaged over about 0.1 eV, is highest (0.37) at +0.10 eV. Within 1.5 eV of the Fermi level it is lowest (0.28) at −1.35 eV."]}, "run_times": {"this_property": ["Our DFT code, r²SCAN single point with density of states (6 atoms, 507 k-points, 3,174-point k-mesh for the density of states): 19 s on 4 vCPUs (AMD EPYC)."]}}